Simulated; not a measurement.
{"material": "TiCr₂ on SiGe(110)", "family": "metallic compounds on silicon and germanium", "design": {"semiconductor": "SiGe", "face": "(110)", "contact": "TiCr2"}, "name": "TiCr₂ on SiGe(110)", "semiconductor": "SiGe", "semiconductor_face": "(110)", "contact": "TiCr2", "contact_structure": "relaxed from COD 1525361", "contact_space_group": "P6_3/mmc", "spin": "none, so any magnetic order is left out", "terminating_element": null, "segregated_element": null, "method": "Periodic cells of alternating semiconductor and contact, each with two interfaces and its own orientation of the contact, which takes the strain. The learned potential PET-MAD chose each cell's endings and arrangement. Our DFT code then relaxed all but the semiconductor's middle in r²SCAN (PAW, 480 eV). A barrier joins r²SCAN's Fermi level to the bulk's HSE06 band edges through the electrostatic potential in that middle, with spin–orbit coupling in the valence edge. It and the interface energy are means of the cell's two interfaces. The interface energy is against the bulk semiconductor and the strained contact, whose strain energy is the learned potential's, at the chemical potentials given, which are in the middle of any range that is left free, and against the pure element for any added atoms. That with no reservoir has each cell at the potentials that favour it least, of those that the two crystals allow. A relaxation has settled once its forces are under 0.12 eV/Å and the next step promises under 0.03 eV, or once they are under 0.35 eV/Å and two steps have gained under 0.03 eV.", "check_against_measurements": {"summary": "This method failed its comparison with measurements on such contacts. Against published barriers of 12 compound contacts on Si and Ge, half of them sputtered nitrides and most with one reading, it was 0.30 eV off (root mean square). The difference between two contacts was 0.36 eV off, which is worse than the 0.26 eV of predicting none, and had the right sign in only 7 of 18 pairs that differ by 0.2 eV or more. Three of the nitrides, including the worst miss, had an amorphous layer at the interface, which the calculation lacks, but it fails without them too. SiGe and interface energies are unchecked. So these values are this method's, and aren't known to be a real contact's.", "properties": {}}, "notes": ["every interface is clean and at 0 K; the search lets the outer 3 to 4 Å of each crystal mix, which for a reactive metal can take up most or all of the contact, as that may be only 11 Å thick", "the search is short and can miss the lowest arrangement, and the barriers have no image lowering or band bending", "the k-mesh is shifted to leave out the zone's centre, so states at a band's very edge aren't sampled; a negative barrier means that the Fermi level lies in the band, and its size is rough", "VASP supplied the band edges' small steps from the k-mesh to the true extrema, and the spin–orbit shift", "SiGe is an ordered crystal, which stands for the alloy with equal parts"], "caution": "Some of these results are doubtful; see the notes after them.", "electron_barrier_eV": 0.72, "hole_barrier_eV": 0.31, "hse06_band_gap_eV": 1.03, "interface_energy_J_per_m2": 0.19, "interface_energy_with_no_reservoir_J_per_m2": 0.3, "values_are": "means over the cells", "cells_without_a_result": 0, "barrier_standard_error_eV": 0.14, "barrier_standard_error_is": "from the 0.14 eV by which such a contact's cells usually scatter", "chemical_potentials_against_the_elements_eV": {"Si": 0.01, "Ge": 0.01, "Ti": -0.12, "Cr": -0.05}, "cells": [{"contact_face": "(10-11)", "contact_strains_percent": [5.5, -4.1], "area_angstrom2": 87.0, "formula": "Cr53Ge52Si52Ti35", "electron_barrier_eV": 0.72, "hole_barrier_eV": 0.31, "interface_energy_J_per_m2": 0.19, "depth_of_the_deepest_atom_whose_bonding_differs_from_the_bulks_angstrom": 3.7, "k_mesh": [4, 4, 1], "largest_force_eV_per_angstrom": 0.081, "relaxation_settled": true, "thickest_mixed_layer_angstrom": 2.2, "contact_atoms": 88, "contact_atoms_over_3.6_angstrom_from_the_semiconductors": 55, "structure_from_the_learned_potential": {"lattice_angstrom": [[7.841, 5.545, 0.0], [-7.841, 5.545, 0.0], [1.229, -3.071, 38.665]], "species": ["Cr", "Cr", "Cr", "Cr", "Cr", "Cr", "Cr", "Cr", "Cr", "Cr", "Ti", "Ti", "Ti", "Ti", "Cr", "Cr", "Si", "Cr", "Cr", "Cr", "Ti", "Ti", "Ti", "Ti", "Ge", "Si", "Si", "Ge", "Si", "Ge", "Ti", "Ge", "Si", "Ge", "Ge", "Si", "Si", "Si", "Ge", "Ge", "Ge", "Ge", "Si", "Si", "Si", "Ge", "Si", "Ge", "Si", "Si", "Si", "Si", "Ge", "Ge", "Ge", "Ge", "Si", "Si", "Si", "Si", "Ge", "Ge", "Ge", "Ge", "Si", "Si", "Si", "Si", "Ge", "Ge", "Ge", "Ge", "Si", "Si", "Si", "Si", "Ge", "Ge", "Ge", "Ge", "Si", "Si", "Si", "Si", "Ge", "Ge", "Ge", "Ge", "Si", "Si", "Si", "Si", "Ge", "Ge", "Ge", "Ge", "Si", "Si", "Si", "Si", "Ge", "Ge", "Ge", "Ge", "Ge", "Si", "Si", "Si", "Ge", "Ge", "Ge", "Si", "Si", "Si", "Ge", "Ge", "Ge", "Ge", "Si", "Si", "Ti", "Si", "Ti", "Si", "Ge", "Ge", "Si", "Ge", "Ge", "Si", "Ti", "Ti", "Ti", "Ti", "Cr", "Cr", "Cr", "Cr", "Cr", "Cr", "Ti", "Ti", "Ti", "Ti", "Cr", "Cr", "Cr", "Cr", "Cr", "Cr", "Cr", "Cr", "Cr", "Cr", "Ti", "Ti", "Ti", "Ti", "Cr", "Cr", "Cr", "Cr", "Cr", "Cr", "Ti", "Ti", "Ti", "Ti", "Cr", "Cr", "Cr", "Cr", "Cr", "Cr", "Cr", "Cr", "Cr", "Cr", "Ti", "Ti", "Ti", "Ti", "Cr", "Cr", "Cr", "Cr", "Cr", "Cr", "Ti", "Ti", "Ti", "Ti"], "cartesian_positions_angstrom": [[6.597, 5.307, -15.83], [4.562, 6.733, -15.81], [0.686, 9.482, -15.787], [2.675, 8.091, -15.753], [-0.878, 2.11, -15.524], [-4.77, 4.877, -15.488], [-4.41, 7.192, -15.237], [1.503, 3.038, -15.227], [-2.382, 5.74, -15.197], [-0.503, 4.42, -15.182], [4.087, 4.246, -14.77], [0.142, 7.011, -14.608], [-6.874, 6.097, -14.242], [-3.012, 3.285, -14.061], [-0.961, 9.538, -14.01], [2.969, 6.608, -13.88], [-2.467, 7.645, -13.765], [1.474, 4.751, -13.524], [-0.196, 2.818, -13.415], [-4.019, 5.777, -13.4], [5.841, 6.284, -13.421], [1.936, 9.102, -13.264], [2.608, 2.455, -12.74], [-1.233, 5.303, -12.575], [3.799, 4.742, -12.224], [1.27, 6.726, -12.214], [0.038, 10.669, -12.097], [-0.636, 8.207, -11.97], [-1.789, 2.759, -11.7], [-3.842, 4.21, -11.562], [3.697, 7.27, -11.505], [0.704, 3.678, -11.292], [-3.855, 6.553, -11.07], [-1.761, 7.082, -10.006], [1.852, 1.712, -9.936], [0.017, 0.138, -9.844], [3.941, 5.398, -9.81], [-0.007, 5.371, -9.715], [5.85, 6.97, -9.63], [1.91, 6.807, -9.656], [-3.925, 4.374, -8.114], [0.059, 9.738, -7.918], [-1.874, 8.3, -7.902], [1.95, 2.78, -7.803], [2.048, 8.398, -7.843], [3.959, 4.077, -7.82], [-2.103, 2.85, -7.727], [-0.067, 4.101, -7.708], [-3.92, 5.482, -5.95], [0.003, -0.004, -5.907], [0.002, 5.576, -5.848], [3.923, 5.545, -5.887], [1.97, 6.957, -5.902], [-1.974, 6.923, -5.9], [5.874, 6.92, -5.854], [-5.854, 6.9, -5.87], [-1.96, 8.317, -3.921], [1.96, 2.772, -3.921], [1.96, 8.317, -3.921], [-1.96, 2.772, -3.921], [-3.921, 4.158, -3.921], [0.0, 9.703, -3.921], [0.0, 4.158, -3.921], [3.921, 4.158, -3.921], [0.0, 0.0, -1.96], [3.921, 5.545, -1.96], [-3.921, 5.545, -1.96], [0.0, 5.545, -1.96], [-1.96, 6.931, -1.96], [-5.881, 6.931, -1.96], [1.96, 6.931, -1.96], [5.881, 6.931, -1.96], [1.96, 2.772, 0.0], [-1.96, 2.772, 0.0], [-1.96, 8.317, 0.0], [1.96, 8.317, 0.0], [0.0, 9.703, 0.0], [3.921, 4.158, 0.0], [-3.921, 4.158, 0.0], [0.0, 4.158, 0.0], [3.921, 5.545, 1.96], [0.0, 5.545, 1.96], [-7.841, 5.545, 1.96], [-3.921, 5.545, 1.96], [-5.881, 6.931, 1.96], [5.881, 6.931, 1.96], [-1.96, 6.931, 1.96], [1.96, 6.931, 1.96], [-1.96, 2.772, 3.921], [1.96, 8.317, 3.921], [1.96, 2.772, 3.921], [-1.96, 8.317, 3.921], [3.921, 4.158, 3.921], [0.0, 4.158, 3.921], [0.0, 9.703, 3.921], [-3.921, 4.158, 3.921], [-0.009, 5.566, 5.86], [-3.917, 5.527, 5.921], [3.925, 5.523, 5.902], [-0.019, -0.001, 5.89], [5.87, 6.927, 5.872], [1.968, 6.919, 5.86], [-5.874, 6.911, 5.871], [-1.977, 6.95, 5.92], [0.039, 4.114, 7.754], [1.919, 8.376, 7.769], [-1.938, 2.788, 7.818], [1.974, 2.739, 7.825], [3.917, 4.157, 7.904], [-3.92, 4.151, 7.913], [-0.062, 9.74, 7.886], [-1.977, 8.277, 7.954], [0.088, 5.464, 9.704], [3.876, 5.727, 9.785], [-5.916, 6.878, 9.762], [1.842, 7.194, 9.809], [-1.928, 1.49, 9.813], [-1.943, 6.736, 9.853], [-0.007, 10.961, 9.992], [-4.022, 5.271, 10.134], [2.161, 5.296, 11.614], [-2.516, 3.129, 11.615], [0.834, 8.946, 11.692], [1.906, 2.718, 11.811], [-0.169, 4.286, 11.837], [-3.899, 6.749, 12.119], [-1.562, 7.57, 12.175], [4.577, 5.858, 12.346], [-1.31, 10.065, 12.386], [2.497, 7.56, 12.735], [-0.553, 1.607, 12.862], [-4.459, 4.394, 12.866], [4.022, 3.446, 13.472], [0.238, 6.299, 13.646], [-1.679, 4.138, 13.658], [-5.691, 6.755, 13.696], [0.647, 10.476, 13.854], [4.6, 7.768, 13.869], [3.008, 5.844, 14.235], [-0.886, 8.618, 14.285], [1.134, 3.677, 14.275], [-2.726, 6.451, 14.428], [5.837, 5.507, 14.906], [1.911, 8.342, 15.038], [-1.328, 2.558, 15.459], [0.548, 1.189, 15.472], [-3.338, 3.979, 15.497], [-5.244, 5.33, 15.513], [-0.956, 4.876, 15.752], [2.935, 2.099, 15.76], [3.312, 4.421, 16.016], [-2.533, 8.586, 16.066], [1.427, 5.795, 16.073], [-0.586, 7.219, 16.095], [4.015, 7.028, 16.606], [0.065, 9.815, 16.626], [0.836, 3.318, 17.202], [-3.08, 6.1, 17.252], [-1.005, 1.129, 17.263], [-4.918, 3.918, 17.302], [1.334, 7.581, 17.639], [5.244, 4.81, 17.606], [-0.26, 5.71, 17.935], [3.646, 2.948, 17.93], [-2.092, 3.515, 18.009], [-6.031, 6.31, 18.015], [2.582, 5.351, 18.617], [-1.352, 8.135, 18.629], [5.175, 6.582, 19.166], [1.252, 9.367, 19.17], [3.265, 7.948, 19.174], [7.171, 5.19, 19.176], [-4.223, 4.73, 19.466], [-0.306, 1.955, 19.466], [0.06, 4.261, 19.76], [-3.877, 7.052, 19.762], [-1.859, 5.634, 19.763], [2.05, 2.876, 19.772], [0.743, 6.859, 20.302], [4.639, 4.1, 20.316], [-2.415, 3.142, 20.92], [-6.352, 5.944, 20.92], [3.578, 6.504, 21.003], [-0.351, 9.285, 20.992], [-1.951, 7.427, 21.295], [1.979, 4.64, 21.338], [-3.534, 5.549, 21.637], [0.391, 2.771, 21.68], [2.483, 8.903, 21.659], [6.394, 6.116, 21.704], [-0.686, 5.181, 22.312], [3.215, 2.439, 22.352]]}, "structure_relaxed_in_r2scan": {"lattice_angstrom": [[7.841, 5.545, 0.0], [-7.841, 5.545, 0.0], [1.299, -3.126, 38.619]], "species": ["Cr", "Cr", "Cr", "Cr", "Cr", "Cr", "Cr", "Cr", "Cr", "Cr", "Ti", "Ti", "Ti", "Ti", "Cr", "Cr", "Si", "Cr", "Cr", "Cr", "Ti", "Ti", "Ti", "Ti", "Ge", "Si", "Si", "Ge", "Si", "Ge", "Ti", "Ge", "Si", "Ge", "Ge", "Si", "Si", "Si", "Ge", "Ge", "Ge", "Ge", "Si", "Si", "Si", "Ge", "Si", "Ge", "Si", "Si", "Si", "Si", "Ge", "Ge", "Ge", "Ge", "Si", "Si", "Si", "Si", "Ge", "Ge", "Ge", "Ge", "Si", "Si", "Si", "Si", "Ge", "Ge", "Ge", "Ge", "Si", "Si", "Si", "Si", "Ge", "Ge", "Ge", "Ge", "Si", "Si", "Si", "Si", "Ge", "Ge", "Ge", "Ge", "Si", "Si", "Si", "Si", "Ge", "Ge", "Ge", "Ge", "Si", "Si", "Si", "Si", "Ge", "Ge", "Ge", "Ge", "Ge", "Si", "Si", "Si", "Ge", "Ge", "Ge", "Si", "Si", "Si", "Ge", "Ge", "Ge", "Ge", "Si", "Si", "Ti", "Si", "Ti", "Si", "Ge", "Ge", "Si", "Ge", "Ge", "Si", "Ti", "Ti", "Ti", "Ti", "Cr", "Cr", "Cr", "Cr", "Cr", "Cr", "Ti", "Ti", "Ti", "Ti", "Cr", "Cr", "Cr", "Cr", "Cr", "Cr", "Cr", "Cr", "Cr", "Cr", "Ti", "Ti", "Ti", "Ti", "Cr", "Cr", "Cr", "Cr", "Cr", "Cr", "Ti", "Ti", "Ti", "Ti", "Cr", "Cr", "Cr", "Cr", "Cr", "Cr", "Cr", "Cr", "Cr", "Cr", "Ti", "Ti", "Ti", "Ti", "Cr", "Cr", "Cr", "Cr", "Cr", "Cr", "Ti", "Ti", "Ti", "Ti"], "cartesian_positions_angstrom": [[6.572, 5.314, -15.799], [4.547, 6.731, -15.789], [0.652, 9.491, -15.746], [2.652, 8.091, -15.727], [-0.891, 2.125, -15.494], [-4.775, 4.879, -15.448], [-4.427, 7.2, -15.191], [1.493, 3.032, -15.18], [-2.38, 5.733, -15.17], [-0.494, 4.427, -15.152], [4.073, 4.228, -14.736], [0.123, 7.008, -14.589], [-6.88, 6.074, -14.228], [-2.998, 3.265, -14.043], [-0.982, 9.53, -13.968], [2.958, 6.622, -13.872], [-2.45, 7.618, -13.741], [1.488, 4.732, -13.504], [-0.145, 2.749, -13.365], [-4.009, 5.736, -13.376], [5.852, 6.285, -13.427], [1.947, 9.103, -13.278], [2.582, 2.439, -12.715], [-1.217, 5.258, -12.587], [3.894, 4.701, -12.202], [1.27, 6.732, -12.173], [0.032, 10.719, -12.086], [-0.625, 8.198, -11.944], [-1.775, 2.721, -11.699], [-3.861, 4.174, -11.527], [3.734, 7.238, -11.534], [0.728, 3.686, -11.271], [-3.89, 6.538, -11.042], [-1.78, 7.055, -9.991], [1.86, 1.727, -9.886], [0.031, 0.141, -9.818], [3.96, 5.408, -9.786], [-0.029, 5.343, -9.664], [5.86, 6.972, -9.626], [1.88, 6.77, -9.676], [-3.92, 4.378, -8.104], [0.048, 9.732, -7.903], [-1.89, 8.305, -7.885], [1.95, 2.793, -7.768], [2.043, 8.4, -7.88], [3.949, 4.093, -7.796], [-2.105, 2.842, -7.716], [-0.074, 4.088, -7.664], [-3.922, 5.479, -5.943], [0.003, -0.002, -5.898], [0.002, 5.584, -5.834], [3.924, 5.556, -5.874], [1.968, 6.964, -5.921], [-1.98, 6.917, -5.892], [5.875, 6.918, -5.85], [-5.854, 6.894, -5.857], [-1.96, 8.317, -3.921], [1.96, 2.772, -3.921], [1.96, 8.317, -3.921], [-1.96, 2.772, -3.921], [-3.921, 4.158, -3.921], [0.0, 9.703, -3.921], [0.0, 4.158, -3.921], [3.921, 4.158, -3.921], [0.0, 0.0, -1.96], [3.921, 5.545, -1.96], [-3.921, 5.545, -1.96], [0.0, 5.545, -1.96], [-1.96, 6.931, -1.96], [-5.881, 6.931, -1.96], [1.96, 6.931, -1.96], [5.881, 6.931, -1.96], [1.96, 2.772, 0.0], [-1.96, 2.772, 0.0], [-1.96, 8.317, 0.0], [1.96, 8.317, 0.0], [0.0, 9.703, 0.0], [3.921, 4.158, 0.0], [-3.921, 4.158, 0.0], [0.0, 4.158, 0.0], [3.921, 5.545, 1.96], [0.0, 5.545, 1.96], [-7.841, 5.545, 1.96], [-3.921, 5.545, 1.96], [-5.881, 6.931, 1.96], [5.881, 6.931, 1.96], [-1.96, 6.931, 1.96], [1.96, 6.931, 1.96], [-1.96, 2.772, 3.921], [1.96, 8.317, 3.921], [1.96, 2.772, 3.921], [-1.96, 8.317, 3.921], [3.921, 4.158, 3.921], [0.0, 4.158, 3.921], [0.0, 9.703, 3.921], [-3.921, 4.158, 3.921], [-0.004, 5.574, 5.857], [-3.913, 5.54, 5.905], [3.928, 5.532, 5.905], [-0.013, 0.016, 5.868], [5.869, 6.933, 5.869], [1.97, 6.923, 5.855], [-5.866, 6.923, 5.87], [-1.974, 6.955, 5.913], [0.04, 4.126, 7.75], [1.933, 8.373, 7.749], [-1.938, 2.805, 7.798], [1.979, 2.757, 7.828], [3.916, 4.183, 7.921], [-3.918, 4.173, 7.896], [-0.04, 9.758, 7.846], [-1.966, 8.32, 7.919], [0.056, 5.493, 9.678], [3.882, 5.767, 9.81], [-5.946, 6.902, 9.77], [1.813, 7.227, 9.816], [-1.9, 1.502, 9.801], [-1.955, 6.79, 9.82], [0.018, 10.942, 9.964], [-4.021, 5.324, 10.1], [2.097, 5.302, 11.588], [-2.52, 3.087, 11.642], [0.748, 8.945, 11.694], [1.896, 2.739, 11.827], [-0.218, 4.327, 11.841], [-3.906, 6.777, 12.136], [-1.574, 7.537, 12.19], [4.526, 5.841, 12.368], [-1.37, 10.056, 12.39], [2.489, 7.569, 12.682], [-0.589, 1.59, 12.882], [-4.453, 4.411, 12.841], [3.98, 3.434, 13.567], [0.226, 6.334, 13.674], [-1.728, 4.197, 13.654], [-5.726, 6.723, 13.69], [0.59, 10.458, 13.894], [4.576, 7.779, 13.892], [2.963, 5.846, 14.248], [-0.936, 8.624, 14.328], [1.1, 3.681, 14.296], [-2.756, 6.452, 14.453], [5.805, 5.496, 14.941], [1.91, 8.332, 15.037], [-1.335, 2.54, 15.466], [0.53, 1.168, 15.47], [-3.351, 3.956, 15.473], [-5.246, 5.308, 15.508], [-0.966, 4.855, 15.756], [2.911, 2.072, 15.788], [3.293, 4.41, 16.033], [-2.551, 8.567, 16.082], [1.413, 5.791, 16.09], [-0.595, 7.209, 16.107], [3.997, 7.017, 16.606], [0.067, 9.807, 16.646], [0.831, 3.29, 17.198], [-3.077, 6.064, 17.25], [-1.013, 1.107, 17.277], [-4.925, 3.886, 17.315], [1.34, 7.568, 17.64], [5.239, 4.799, 17.614], [-0.254, 5.694, 17.942], [3.658, 2.916, 17.934], [-2.091, 3.495, 18.004], [-6.025, 6.279, 18.016], [2.582, 5.322, 18.62], [-1.339, 8.107, 18.634], [5.179, 6.55, 19.178], [1.262, 9.334, 19.176], [3.28, 7.914, 19.182], [7.186, 5.164, 19.185], [-4.201, 4.696, 19.466], [-0.283, 1.922, 19.456], [0.075, 4.227, 19.752], [-3.851, 7.018, 19.751], [-1.829, 5.597, 19.764], [2.077, 2.838, 19.762], [0.76, 6.821, 20.302], [4.666, 4.066, 20.31], [-2.381, 3.104, 20.921], [-6.307, 5.9, 20.913], [3.604, 6.461, 21.004], [-0.317, 9.242, 20.973], [-1.918, 7.379, 21.296], [2.011, 4.589, 21.338], [-3.476, 5.502, 21.621], [0.436, 2.728, 21.654], [2.526, 8.869, 21.656], [6.429, 6.082, 21.707], [-0.65, 5.12, 22.308], [3.266, 2.385, 22.342]]}}], "notes_on_the_results": {"notes": ["in its cell the two crystals have mixed, so the interface isn't abrupt: the barrier there is that of the mixed layer found, and not of the contact's own crystal and face, and the interface energy includes the heat of that reaction, as far as this thin cell and short search let it go", "the search could add or remove atoms at the chemical potentials given, as if from a reservoir, and the interface energy includes what that gained; had the two crystals been their only source, with pure elements left over, the same cells would give 0.30 J/m², or less if those elements reacted in turn"]}, "run_times": ["structure search with the learned potential PET-MAD (192 atoms): 716 s on 16 vCPUs (Intel Xeon).", "r²SCAN relaxation in our DFT code (192 atoms): 331 s on 16 vCPUs (AMD EPYC).", "r²SCAN single point in our DFT code (192 atoms): 781 s on 60 vCPUs (Intel Xeon)."]}